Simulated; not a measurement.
{"formula": "C2H8CuMoN2O4", "space_group": "P2_1/c", "property": "refractive index and optical absorption", "method": {"name": "r²SCAN+rVV10 by independent particles, moved to HSE06's gap, without excitons, local fields, phonons or spin–orbit coupling", "program": "dft", "known_error": "We have no test on magnets, and in our tests on 54 other crystals with direct gaps over 1.2 eV, it missed the refractive index measured below the gap by 3% on average."}, "notes": ["The onsets share the error of HSE06's gap. In our tests on nine magnetic oxides of copper, HSE06's gap was always wider than the measured one, by 1.4 eV on average.", "Coordinates of k are in the reciprocal axes of the conventional cell.", "The remaining notes are on the crystal's structure and ground state.", "r²SCAN binds monovalent Cu in oxides too weakly against divalent Cu and the metal, by about 0.1 eV for each Cu atom in our test against measurement. So it makes Cu₂O unstable against CuO and Cu, though the real one is stable.", "Without a U, the gap in r²SCAN+rVV10 of a compound with moments on an open d shell can be several times too narrow.", "r²SCAN+rVV10 can choose the wrong magnetic order, or give one to a crystal that really has none."], "caution": "Some of these results are doubtful; see the notes after them.", "structure": {"cell": {"a": 9.72, "b": 9.336, "c": 7.617, "beta": 109.07}, "sites": [["N", "4e", 0.1605, 0.1812, 0.1925], ["N", "4e", 0.3369, 0.5525, 0.7464], ["H", "4e", 0.0874, 0.2226, 0.0743], ["H", "4e", 0.1394, 0.2301, 0.3004], ["H", "4e", 0.3171, 0.1899, 0.0591], ["H", "4e", 0.3538, 0.1915, 0.7499], ["H", "4e", 0.3568, 0.5778, 0.6256], ["H", "4e", 0.3737, 0.6357, 0.8362], ["H", "4e", 0.3981, 0.0956, 0.4616], ["H", "4e", 0.5168, 0.0931, 0.3246], ["Cu", "4e", 0.1231, 0.5302, 0.6964], ["Mo", "4e", 0.1758, 0.6006, 0.2234], ["C", "4e", 0.3126, 0.2018, 0.1999], ["C", "4e", 0.4039, 0.0857, 0.3215], ["O", "4e", 0.0841, 0.0045, 0.8487], ["O", "4e", 0.0825, 0.7331, 0.6507], ["O", "4e", 0.1849, 0.5075, 0.0281], ["O", "4e", 0.351, 0.6367, 0.3746]], "relaxed_in": "r²SCAN+rVV10", "starting_structure": "a measured one from the Crystallography Open Database"}, "values": {"refractive_index_at_long_wavelengths": 1.77, "electronic_permittivity": 3.15, "refractive_index_at_589_nm": 1.8, "refractive_index_at_589_nm_by_polarisation": {"nearly perpendicular to the ab plane": 1.78, "at 8° from a": 1.81, "along b": 1.81}, "birefringence_at_long_wavelengths": 0.021, "birefringence_at_589_nm": 0.025, "abbe_number": 43, "onset_of_direct_absorption_at_1_per_μm_eV": 4.45, "onset_above_band_gap_eV": 0.51, "onset_of_direct_absorption_at_10_per_μm_eV": 5.75, "direct_absorption_at_589_nm_per_μm": 0, "efficiency_of_an_ideal_solar_cell_0.5_μm_thick_by_direct_absorption_percent": 0.0}, "ground_state": {"method": "r²SCAN+rVV10", "program": "dft", "energy_above_hull_meV_per_atom": 121, "magnetic_order": "ferromagnetic", "kind_of_order_is_decided_in_this_method": false}, "notes_on_the_results": {"notes": ["Every transition is moved up by 2.55 eV, which makes the least direct gap 4.40 eV, as in HSE06. The band gap in HSE06 is 3.93 eV, and without a phonon or the flip of a spin nothing is absorbed between the two.", "The transition across r²SCAN+rVV10's least direct gap, at the zone-boundary point k = (0.5, 0, 0), is weak: its Kane energy 2|p|²/m is 0.01 eV, as a mean over polarisations. That is summed over the 2 transitions within about 0.03 eV of the lowest. The first transition at that point whose mean Kane energy is 1 eV or more lies 2.18 eV higher.", "Some polarisation reaches 1 per μm at 4.41 eV, and at 4.51 eV all of them do, a spread of 0.10 eV. The first polarisation lies nearly perpendicular to the ab plane and the last nearly perpendicular to the bc plane, 67° apart.", "Up to 11 eV, the mean ε₂, smoothed by 0.1 eV, has 5 peaks, of which the lowest in energy and the most prominent are 0.22 at 4.6 eV, 3.0 at 7.8 eV, 2.6 at 8.6 eV and 3.0 at 9.6 eV.", "The shift exceeds the gap that it corrects, so the strength of the absorption near the edge is uncertain. Where that absorption is strong, the index is uncertain too, even at long wavelengths. In a magnet one shift for all transitions is crude, and those within an ion's own shell, which colour many such crystals, are missing. Local fields would lower the index and the absorption most for light polarised perpendicular to its layers. In our tests on four layered semiconductors, that index less the one within the layers was 0.2 to 0.6 too high, so a large birefringence may be half the real one, and a small one many times too small or of the wrong sign.", "The remaining notes are on the crystal's structure and ground state.", "The magnetic order is undecided, since the lowest states are too close to rank with confidence."]}, "run_times": {"this_property": ["HSE06 single point with band energies (72 atoms, 12 k-points, bands at 6 k-points, spin-polarised): 64 s on 32 vCPUs (AMD EPYC).", "r²SCAN+rVV10 single point with independent-particle optics (72 atoms, 60 k-points, 353 bands, k·p interpolation between the k-points, spin-polarised): 3.8 min on 16 vCPUs (AMD EPYC).", "r²SCAN+rVV10 single point with independent-particle optics (72 atoms, 60 k-points, 1 k-point for the optics, 111 empty bands, spin-polarised): 2.2 min on 16 vCPUs (AMD EPYC).", "Together these used 2.2 vCPU-hours."]}}